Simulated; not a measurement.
{"formula": "Zr3Co2RhGa3", "space_group": "P-62m", "property": "Bader charges", "method": {"name": "r²SCAN, with Bader's analysis of the density", "program": "our DFT code", "known_error": "In our tests on over 100 crystals, our DFT code's and VASP's mean charges of an element differed by 0.01 e in the median, and by about 0.3 e at most, in perchlorates, where our DFT code's match a calculation with all the electrons."}, "notes": ["A Bader charge is not an oxidation state: in a salt it's usually smaller, and in an alloy it also counts how the atoms share the space.", "Our own script averages the atoms' charges, and gives any maximum of the density on a bond between two like atoms of a non-metal or metalloid to those atoms.", "Electrons between the atoms, as in an electride, count as an atom's unless the density has a maximum there.", "The remaining notes are on the crystal's structure and ground state.", "r²SCAN puts the magnetic metals Cr, Fe and Co too low in energy beside many of their compounds, so one that has been made can seem unstable, most of all where that element is among its competing phases.", "r²SCAN can give a metal moments that are too large, or that the real one lacks, and can choose the wrong order."], "structure": {"cell": {"a": 7.053, "c": 3.344}, "sites": [["Zr", "3f", 0.4022, 0, 0], ["Co", "2d", "1/3", "2/3", 0.5], ["Rh", "1a", 0, 0, 0], ["Ga", "3g", 0.7256, 0, 0.5]], "relaxed_in": "r²SCAN", "starting_structure": "a calculated one from the Open Quantum Materials Database"}, "values": {"mean_charges_e": {"Zr": 1.51, "Co": -1.22, "Rh": -1.2, "Ga": -0.3}, "mean_basin_volumes_Å3": {"Zr": 14.0, "Co": 17.3, "Rh": 19.2, "Ga": 16.1}}, "ground_state": {"method": "r²SCAN", "program": "our DFT code", "energy_above_hull_meV_per_atom": 7, "magnetic_order": "antiferromagnetic"}, "run_times": {"this_property": ["Our DFT code, r²SCAN single point with Bader charges (9 atoms, 735 k-points, spin-polarised): 50 s on 16 vCPUs (AMD EPYC)."]}}